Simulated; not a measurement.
{"formula": "Mg30TiVO32", "space_group": "P4/mmm", "property": "electric field gradients and quadrupole couplings", "method": {"name": "r²SCAN+U (U = 1.4 eV on Ti and 1 eV on V)", "program": "dft", "known_error": "In our tests on 74 crystals, none a known magnet or with a U, 83 quadrupole couplings lay typically 10% from the measured ones, but small ones can be far off, and in four salts with nearly degenerate d orbitals Fe's Mössbauer splittings were mostly 1.6 to 3 times too large."}, "notes": ["The gradients are for atoms at rest. Vzz is the tensor's principal value of largest size. A coupling is the size of eQVzz/h, for the isotope's tabulated quadrupole moment Q (Stone, IAEA, INDC(NDS)-0833, 2021). A site's number counts its element's sites in the structure's order.", "The remaining notes are on the crystal's structure and ground state.", "In our tests on oxides, the gap in r²SCAN with a U missed measured ones by 0.5 eV on average, and was about as often too wide as too narrow.", "r²SCAN+U can choose the wrong magnetic order, or give one to a crystal that really has none."], "caution": "Some of these results are doubtful; see the notes after them.", "values": {"sites": {"Mg1": {"Vzz_1e21_V_per_m2": 0.165, "asymmetry": 0.11, "isotope": "25Mg", "quadrupole_coupling_size_MHz": 0.795, "highest_NQR_line_MHz": 0.238}, "Mg2": {"Vzz_1e21_V_per_m2": 0.027, "asymmetry": 0.01, "isotope": "25Mg", "quadrupole_coupling_size_MHz": 0.13, "highest_NQR_line_MHz": 0.039}, "Mg3": {"Vzz_1e21_V_per_m2": -0.33, "asymmetry": 0.73, "isotope": "25Mg", "quadrupole_coupling_size_MHz": 1.57, "highest_NQR_line_MHz": 0.435}, "Mg4": {"Vzz_1e21_V_per_m2": -0.94, "asymmetry": 0.05, "isotope": "25Mg", "quadrupole_coupling_size_MHz": 4.52, "highest_NQR_line_MHz": 1.35}, "Mg5": {"Vzz_1e21_V_per_m2": -0.134, "asymmetry": 0.42, "isotope": "25Mg", "quadrupole_coupling_size_MHz": 0.643, "highest_NQR_line_MHz": 0.187}, "Mg6": {"Vzz_1e21_V_per_m2": 0.094, "asymmetry": 0.18, "isotope": "25Mg", "quadrupole_coupling_size_MHz": 0.453, "highest_NQR_line_MHz": 0.135}, "Mg7": {"Vzz_1e21_V_per_m2": 0.069, "asymmetry": 0.55, "isotope": "25Mg", "quadrupole_coupling_size_MHz": 0.333, "highest_NQR_line_MHz": 0.095}, "Mg8": {"Vzz_1e21_V_per_m2": -0.087, "asymmetry": 0.8, "isotope": "25Mg", "quadrupole_coupling_size_MHz": 0.419, "highest_NQR_line_MHz": 0.114}, "Ti": {"Vzz_1e21_V_per_m2": -5.4, "asymmetry": 0.22, "isotope": "49Ti", "quadrupole_coupling_size_MHz": 32.2, "highest_NQR_line_MHz": 6.88}, "V": {"Vzz_1e21_V_per_m2": -1.33, "asymmetry": 0.15, "Vzz_axis": "along c (towards a neighbouring O)", "isotope": "51V", "quadrupole_coupling_size_MHz": 1.67, "highest_NQR_line_MHz": 0.358}, "O1": {"Vzz_1e21_V_per_m2": -0.128, "asymmetry": 0.25, "isotope": "17O", "quadrupole_coupling_size_MHz": 0.079, "highest_NQR_line_MHz": 0.024}, "O2": {"Vzz_1e21_V_per_m2": -1.05, "asymmetry": 0.24, "isotope": "17O", "quadrupole_coupling_size_MHz": 0.653, "highest_NQR_line_MHz": 0.194}, "O3": {"Vzz_1e21_V_per_m2": 0.27, "asymmetry": 0.15, "isotope": "17O", "quadrupole_coupling_size_MHz": 0.169, "highest_NQR_line_MHz": 0.05}, "O4": {"Vzz_1e21_V_per_m2": 0.23, "asymmetry": 0.61, "isotope": "17O", "quadrupole_coupling_size_MHz": 0.14, "highest_NQR_line_MHz": 0.04}, "O5": {"Vzz_1e21_V_per_m2": -0.099, "asymmetry": 0.98, "isotope": "17O", "quadrupole_coupling_size_MHz": 0.061, "highest_NQR_line_MHz": 0.016}, "O6": {"Vzz_1e21_V_per_m2": -0.32, "asymmetry": 0.6, "isotope": "17O", "quadrupole_coupling_size_MHz": 0.197, "highest_NQR_line_MHz": 0.056}, "O7": {"Vzz_1e21_V_per_m2": 0.97, "asymmetry": 0.17, "isotope": "17O", "quadrupole_coupling_size_MHz": 0.6, "highest_NQR_line_MHz": 0.179}, "O8": {"Vzz_1e21_V_per_m2": 0.095, "asymmetry": 0.29, "isotope": "17O", "quadrupole_coupling_size_MHz": 0.059, "highest_NQR_line_MHz": 0.017}}}, "structure": {"cell": {"a": 8.44, "c": 8.436}, "sites": [["Mg", "1a", 0, 0, 0], ["Mg", "1b", 0, 0, 0.5], ["Mg", "2e", 0, 0.5, 0.5], ["Mg", "2f", 0, 0.5, 0], ["Mg", "4j", 0.2493, 0.2493, 0], ["Mg", "4k", 0.2494, 0.2494, 0.5], ["Mg", "8s", 0.2498, 0, 0.2499], ["Mg", "8t", 0.2479, 0.5, 0.2506], ["Ti", "1c", 0.5, 0.5, 0], ["V", "1d", 0.5, 0.5, 0.5], ["O", "2g", 0, 0, 0.2503], ["O", "2h", 0.5, 0.5, 0.2506], ["O", "4i", 0, 0.5, 0.2508], ["O", "4l", 0.2488, 0, 0], ["O", "4m", 0.2494, 0, 0.5], ["O", "4n", 0.2417, 0.5, 0], ["O", "4o", 0.2452, 0.5, 0.5], ["O", "8r", 0.2504, 0.2504, 0.2502]], "relaxed_in": "r²SCAN+U (U = 1.4 eV on Ti and 1 eV on V)", "starting_structure": "a calculated one from the Alexandria database"}, "ground_state": {"method": "r²SCAN+U", "program": "dft", "energy_above_hull_meV_per_atom": 25, "magnetic_order": "ferrimagnetic", "kind_of_order_is_decided_in_this_method": false}, "notes_on_the_results": {"notes": ["By Löwdin's projections, V's d orbitals hold 3.72 electrons, and dxy + dx²−y² − (dxz + dyz)/2 − dz² is −0.02, with z along the axis of Vzz. These counts move charge from anions to cations, so they compare only between sites with like neighbours, and to about 0.03 electron. A positive imbalance makes Vzz more positive, but uneven p orbitals, which aren't counted, often outweigh it.", "The gradients are those of the magnetic state, whose order, uneven filling of the orbitals or slight distortion can give a site a gradient or an asymmetry that the structure's symmetry forbids. Where it makes a site's atoms differ, the largest is given. Vzz runs from −0.13 to +0.10 at Mg5 and from +0.04 to +0.10 at O8. An NQR line leaves out the hyperfine field of that order, which would split it.", "Where the asymmetry is near 1, Vzz's sign and axis say little.", "The remaining notes are on the crystal's structure and ground state.", "The lowest calculated mixture of competing phases rests on the fitted energy of V, with which that metal's compounds are usually off by 0.1 eV for each of its atoms, and seldom by over 0.3. Alloys and other metal-rich compounds of V are left out in r²SCAN+U, and one of them might lower the mixture.", "The magnetic order is undecided, since the lowest states are too close to rank with confidence.", "The electrons with a U may settle in several states, and this is the lowest that a search found in this cell."]}, "run_times": {"this_property": ["r²SCAN+U single point with electric field gradients (64 atoms, 96 k-points, spin-polarised): 3.1 min on 16 vCPUs (Intel Xeon).", "r²SCAN+U single point (64 atoms, 96 k-points, spin-polarised): 2.3 min on 16 vCPUs (Intel Xeon).", "Together these used 86 vCPU-minutes."]}}